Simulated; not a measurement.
{"formula": "CrI2", "space_group": "Cmc2_1", "property": "a calculation that gave no result", "of": {"calculation": "magnetocrystalline anisotropy", "settings": {"functional": "r2SCAN", "self-consistent": false}}, "method": {"name": "magnetocrystalline anisotropy, for the crystal as relaxed in r²SCAN+U+rVV10 (U = 1 eV on Cr)", "program": "dft"}, "notes": ["The remaining notes are on the crystal's structure and ground state.", "In our tests on five chlorides and bromides, the gap in r²SCAN with a U was up to 1.5 eV too narrow.", "r²SCAN+U+rVV10 can choose the wrong magnetic order, or give one to a crystal that really has none."], "caution": "The crystal's structure or ground state is in some doubt; see the notes after the results.", "structure": {"cell": {"a": 3.945, "b": 7.559, "c": 13.557}, "sites": [["Cr", "4a", 0, 0.1632, 0], ["I", "4a", 0, 0.2065, 0.378], ["I", "4a", 0, 0.4679, 0.6219]], "relaxed_in": "r²SCAN+U+rVV10 (U = 1 eV on Cr)", "starting_structure": "a calculated one from the Materials Project"}, "ground_state": {"method": "r²SCAN+U+rVV10", "program": "dft", "energy_above_hull_meV_per_atom": 0, "magnetic_order": "antiferromagnetic"}, "notes_on_the_results": {"notes": ["The anisotropy is not settled, since the spins' response to spin–orbit coupling comes out unstable. An unstable response may be the method's fault, or the calculated collinear order may be no minimum.", "The remaining notes are on the crystal's structure and ground state.", "The crystal's relaxation moved far from the starting structure.", "The lowest calculated mixture of competing phases rests on the fitted energy of Cr, with which that metal's compounds are usually off by 0.1 eV for each of its atoms, and seldom by over 0.3. Alloys and other metal-rich compounds of Cr are left out in r²SCAN+U+rVV10, and one of them might lower the mixture."]}, "run_times": {"this_calculation": ["r²SCAN single point with force-theorem magnetic anisotropy, stopped by an error, 3 runs (12 atoms, 30 k-points, spin-polarised): 67 to 88 s each on 16 vCPUs (AMD EPYC), summing to 3.7 min."]}}